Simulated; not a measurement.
{"formula": "Ti2TaPt5", "space_group": "Ibam", "property": "electric field gradients and quadrupole couplings", "method": {"name": "r²SCAN", "program": "dft", "known_error": "These runs use's own PAW data, which differ from the ground state's."}, "notes": ["The gradients are for atoms at rest. Vzz is the tensor's principal value of largest size. A coupling is the size of eQVzz/h, for the isotope's tabulated quadrupole moment Q (Stone, IAEA, INDC(NDS)-0833, 2021). A site's number counts its element's sites in the structure's order.", "Spin–orbit coupling is left out, which can move the gradients at and beside Ta and Pt. In our tests it moved some heavy elements' by next to nothing, and Bi's in Bi₂Se₃ by over half."], "caution": "Some of these results are doubtful; see the notes after them.", "values": {"sites": {"Ti": {"Vzz_1e21_V_per_m2": 0.67, "asymmetry": 0.48, "isotope": "49Ti", "quadrupole_coupling_size_MHz": 3.99, "highest_NQR_line_MHz": 0.834}, "Ta": {"Vzz_1e21_V_per_m2": 13.1, "asymmetry": 0.41, "isotope": "181Ta", "quadrupole_coupling_size_MHz": 1005, "highest_NQR_line_MHz": 212}, "Pt1": {"Vzz_1e21_V_per_m2": 1.02, "asymmetry": 0.68, "Vzz_axis": "along a (towards a neighbouring Ta)"}, "Pt2": {"Vzz_1e21_V_per_m2": -3.87, "asymmetry": 0.41, "Vzz_axis": "at 30° to its shortest bond (to Ti)"}, "Pt3": {"Vzz_1e21_V_per_m2": -6.51, "asymmetry": 0.06, "Vzz_axis": "at 84° to its shortest bond (to Ta)"}}}, "structure": {"cell": {"a": 5.51, "b": 11.127, "c": 8.203}, "sites": [["Ti", "8j", 0.2045, 0.3547, 0], ["Ta", "4a", 0, 0, 0.25], ["Pt", "4b", 0.5, 0, 0.25], ["Pt", "8g", 0, 0.2419, 0.25], ["Pt", "8j", 0.2172, 0.1069, 0]], "relaxed_in": "r²SCAN", "starting_structure": "a calculated one, made by putting other elements into a structure from the Materials Project or the Crystallography Open Database and relaxing it with the learned potential PET-OMat"}, "ground_state": {"method": "r²SCAN", "program": "dft", "energy_above_hull_meV_per_atom": 28, "magnetic_order": "none"}, "notes_on_the_results": {"notes": ["At Pt1, a coarser mesh of k-points changes the gradient by 7%.", "By Löwdin's projections in the DFT code, Pt1's d orbitals hold 8.93 electrons, and dxy + dx²−y² − (dxz + dyz)/2 − dz² is +0.09, with z along the axis of Vzz; Pt2's d orbitals hold 8.91 electrons, and dxy + dx²−y² − (dxz + dyz)/2 − dz² is +0.04, with z along the axis of Vzz; Pt3's d orbitals hold 8.88 electrons, and dxy + dx²−y² − (dxz + dyz)/2 − dz² is −0.02, with z along the axis of Vzz. These counts move charge from anions to cations, so they compare only between sites with like neighbours, and to about 0.03 electron. A positive imbalance makes Vzz more positive, but uneven p orbitals, which aren't counted, often outweigh it.", "The gradient at Pt1, Pt2 and Pt3 is what is left of large parts that cancel.", "At Ti and Ta, a coarser mesh of k-points may change the gradient by up to a quarter, or by 0.04 × 10²¹ V/m² where it is small.", "We haven't compared a gradient at Pt1, Pt2 and Pt3 with measurement, so the known error doesn't cover it."]}, "run_times": {"this_property": ["r²SCAN single point with electric field gradients (16 atoms, 768 k-points): 2.2 min on 4 vCPUs (Intel Xeon).", "r²SCAN single point with electric field gradients on a coarser k-mesh as a check (16 atoms, 360 k-points): 3.2 min on 4 vCPUs (Intel Xeon).", "r²SCAN single point (16 atoms, 360 k-points): 15 s on 16 vCPUs (AMD EPYC).", "Together these used 26 vCPU-minutes."]}}